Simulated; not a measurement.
{"formula": "Mg3HgS4", "space_group": "P-43m", "property": "large polarons", "method": {"name": "r²SCAN, by Fröhlich's model and Feynman's solution of it, from the band masses, the Born charges and the vibrations at Γ", "program": "dft", "known_error": "In our tests on six simple semiconductors and halides, the electrons' coupling lay within 20% of the value that follows from measurements in five (listed by Devreese, arXiv:cond-mat/0004497) and was half of it in CuCl (whose measured phonon we took from memory), and holes, edges of d or f bands and compounds of Pb, Bi or Po weren't tested."}, "notes": ["Spin–orbit coupling is left out. Where an edge is made of the levels of Hg, other than s levels, it can change that carrier's mass severalfold, and the other values change with the mass.", "Masses are in electron masses, at the polar phonons' energy from each band edge, and α is the Fröhlich coupling. The model leaves out short-range forces, which can trap a carrier whatever its α.", "The remaining notes are on the crystal's structure and ground state.", "The gap in r²SCAN is typically 20 to 30% too narrow, by our tests."], "values": {"electron_frohlich_coupling": 1.0, "electron_polaron_binding_meV": 35, "electron_polaron_mass_m_e": 0.28, "hole_frohlich_coupling": 2.61, "hole_polaron_binding_meV": 94, "hole_polaron_mass_m_e": 2.8, "mean_longitudinal_polar_phonon_meV": 35}, "structure": {"cell": {"a": 5.724}, "sites": [["Mg", "3c", 0, 0.5, 0.5], ["Hg", "1a", 0, 0, 0], ["S", "4e", 0.2587, 0.2587, 0.2587]], "relaxed_in": "r²SCAN", "starting_structure": "a calculated one, made by putting other elements into a structure from the Materials Project or the Crystallography Open Database and relaxing it with the learned potential PET-OMat"}, "ground_state": {"method": "r²SCAN", "program": "dft", "energy_above_hull_meV_per_atom": 34, "magnetic_order": "none"}, "notes_on_the_results": {"notes": ["ε∞ is 4.62 and ε₀ is 8.49, and 1/ε∞ − 1/ε₀, as a mean over directions, is 0.0987. The longitudinal polar modes that screen most lie between 7 and 50 meV. One mean stands for them only roughly.", "Electrons, at Γ: the conductivity mass is 0.23, and α uses ⟨√m⟩² = 0.23. Summed over the polar modes, α is 1.00, and with a mean phonon of 35 meV the length √(ħ/2mω) is 21.7 Å. The polaron is bound by 35.2 meV, and its mass is 0.28.", "Holes, at Γ: the conductivity mass is 1.5, and α uses ⟨√m⟩² = 1.6, over 3 bands. Summed over the polar modes, α is 2.61, and with a mean phonon of 35 meV the length √(ħ/2mω) is 8.3 Å. The polaron is bound by 93.8 meV, and its mass is 2.8. With the band's anisotropy, the coupling is taken to add to the polaron's mass as α = 2.98 would in a round band. The bands' mixing, which is left out, would make the polaron heavier. By direction and band, the masses run from about 0.22 to 8.7 or more, so one mass stands for them only roughly. Another valley at R, 0.13 eV further from the gap, is left out."]}, "run_times": {"this_property": ["r²SCAN DFPT Γ-point phonons, permittivity and Born charges with their ground state (8 atoms, 5×5×5 k-mesh, further k-points of its own for the field's response): 23 s on 16 vCPUs (AMD EPYC).", "r²SCAN single point with band energies, 4 runs (8 atoms, 54 k-points): from 7 s (bands at 13 k-points) to 13 s (bands at 49 k-points) on 4 vCPUs (AMD EPYC), summing to 35 s.", "Together these used 8.5 vCPU-minutes."]}}